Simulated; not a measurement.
{"formula": "CrMn2AsN", "space_group": "I-42m", "property": "relaxed structure and formation energy", "method": {"name": "r²SCAN", "program": "dft", "known_error": "On magnetic metals in our tests, it missed measured formation enthalpies by 0.08 eV per atom and volumes by 2% on average. Its competing phases and elements may have used any of our builds. Put on one zero, their energies agreed within 0.13 meV per atom in nine of ten, but about one magnetic run in fifty ended in another state."}, "notes": ["A learned potential took the relaxation's first steps, and DFT finished it. No distortion of lower symmetry was looked for, except any that an order of spins or orbitals brings, so the crystal may be unstable against one.", "The hull is built from a list of measured and predicted phases of these elements, in the same method. Most of those were relaxed by a learned potential and then loosely by DFT, which in a few left the potential's cell as it was.", "In our tests the cohesive energies of 22 transition metals missed by 0.4 eV per atom on average, and a compound carries its elements' errors in proportion.", "The states at the Fermi level are averaged over about 0.1 eV.", "A label such as As1 counts that element's sites, in the structure's order.", "Our list of phases has no other structure of this formula, so none was compared.", "A non-collinear magnetic order, of which none was calculated, may be lower.", "r²SCAN can give a metal moments that are too large, or that the real one lacks, and can choose the wrong order.", "r²SCAN's large moments on Mn made several metals' volumes over 5% too large in our tests."], "caution": "Some of these results are doubtful; see the notes after them.", "structure": {"cell": {"a": 5.633, "c": 8.401}, "sites": [["Cr", "4c", 0, 0.5, 0], ["Mn", "8i", 0.2029, 0.2029, 0.2376], ["As", "2a", 0, 0, 0], ["As", "2b", 0, 0, 0.5], ["N", "4d", 0, 0.5, 0.25]], "relaxed_in": "r²SCAN", "before_relaxation": {"source": "a calculated one, made by putting other elements into a structure from the Materials Project or the Crystallography Open Database and relaxing it with the learned potential PET-OMat", "space_group": "I4/mcm", "cell": {"a": 5.273, "c": 7.818}, "sites": [["Cr", "4a", 0, 0, 0.25], ["Mn", "8h", 0.1831, 0.6831, 0], ["As", "4b", 0, 0.5, 0.25], ["N", "4c", 0, 0, 0]]}}, "values": {"formation_energy_eV_per_atom": -0.458, "energy_above_hull_meV_per_atom": 105, "cohesive_energy_eV_per_atom": 3.98, "band_gap_eV": 0.0, "states_at_fermi_level_per_eV_per_atom": 0.32, "unenhanced_sommerfeld_coefficient_mJ_per_K2_per_mol_of_atoms": 0.76, "density_g_per_cm3": 6.25, "volume_Å3_per_atom": 13.33, "magnetic_order": "antiferromagnetic", "kind_of_order_is_decided_in_this_method": true, "net_moment_μB_per_formula_unit": 0.0, "dimensions_of_bonding": 3, "is_polar": false, "nearest_neighbours_Å": {"Mn–N": 2.03, "Cr–N": 2.1, "Mn–As": 2.57}, "neighbours": {"Cr": "2 N at 2.10 Å (180° apart), 4 As at 2.82 Å and 8 Mn (4 at 2.84 and 4 at 2.99 Å) [CrN₂As₄ octahedron]", "Mn": "2 N at 2.03 Å (158° apart), 4 As (2 at 2.57 to 2.73 and 2 at 3.10 to 3.23 Å), 4 Cr (2 at 2.84 and 2 at 2.99 Å) and 4 Mn at 2.87 Å [MnN₂As₄ octahedron, uneven bonds, angles 80 to 105°]", "As1": "8 Mn (4 at 2.57 and 4 at 3.23 Å) and 4 Cr at 2.82 Å", "As2": "8 Mn (4 at 2.73 and 4 at 3.10 Å) and 4 Cr at 2.82 Å", "N": "4 Mn at 2.03 Å and 2 Cr at 2.10 Å"}, "shortest_distances_of_other_pairs_Å": {"Cr–Cr": 3.98}, "lowest_mixture_of_other_formulas": [{"formula": "Mn2As", "space_group": "P4/nmm", "share_of_atoms": 0.6, "formation_energy_eV_per_atom": -0.364, "structure_is_from": "the Materials Project"}, {"formula": "CrN", "space_group": "Fm-3m", "share_of_atoms": 0.4, "formation_energy_eV_per_atom": -0.862, "structure_is_from": "the Materials Project"}], "energy_above_that_mixture_meV_per_atom": 105}, "notes_on_the_results": {"notes": ["The crystal's relaxation began in space group I4/mcm with 10 atoms in the primitive cell, and didn't keep that symmetry.", "Through its 4 As and 2 N, Cr shares faces with 8 Mn, edges with 4 Cr, and corners with 6 Cr (Cr–N/As–Cr 180°) and 16 Mn. Through its 4 As and 2 N, Mn shares faces with 4 Cr and 4 Mn, edges with 4 Mn, and corners with 8 Cr and 14 Mn (Mn–N/As–Mn 115 to 174°).", "The formation energy is relative to antiferromagnetic bcc Cr, antiferromagnetic δ-Mn (lower in r²SCAN than its usual form), black As (not its usual form) and N₂ molecules.", "Against the structure on which the magnetic orders were first compared, the lowest one's relaxation strains the crystal by up to 2.7% and shifts atoms by up to 0.15 Å."]}, "run_times": {"relaxation_and_ground_state": ["r²SCAN single point, 15 runs (10 atoms, spin-polarised): from 9 s (72 k-points) to 36 s (432 k-points, light settings) on 4 vCPUs (AMD EPYC), summing to 5.7 min.", "r²SCAN single point, 19 runs (spin-polarised): from 9 s to 35 s (both of those: 20 atoms, 200 k-points, light settings) on 16 vCPUs (AMD EPYC), summing to 5.9 min.", "r²SCAN relaxation (10 atoms, 7×7×7 k-mesh, spin-polarised, 9 steps): 96 s on 16 vCPUs (AMD EPYC).", "r²SCAN relaxation, 7 runs (spin-polarised): from 8 s (10 atoms, 7×7×7 k-mesh, 2 steps) to 40 s (20 atoms, 150 k-points, 9 steps) on 16 vCPUs (AMD EPYC), summing to 3.1 min.", "r²SCAN single point with band energies (20 atoms, 392 k-points, bands at 108 k-points, spin-polarised): 65 s on 16 vCPUs (AMD EPYC).", "Together these used 3.5 vCPU-hours."]}}